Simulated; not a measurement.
{"material": "Fd-3m Ti₂C(100) on Fm-3m HoAs(100)", "family": "joints between two conductors", "design": {"substrate": "HoAs", "film": "Ti2C", "fit": 1}, "method": "One abrupt interface between two stoichiometric slabs in vacuum, at 0 K, with the film strained to the substrate. Indices are on the axes of each space group's standard setting. Each crystal was relaxed beforehand in r²SCAN+rVV10 in VASP. The learned potential PET-MAD ranked its faces and endings, and with D3 chose the arrangement, and but for magnetic metals and some other magnets set the film's thinning and inner displacements and each slab's far face, which DFT holds as they are. r²SCAN+rVV10 in our DFT code (PAW, 480 eV, dipole correction) relaxed up to 6 Å on each side of the interface, and the same atoms of each slab alone, for up to three pairs of endings. The values are those of the pair with the highest work of separation less the cost of its two cuts, which is the potential's less what the bare slabs gain in DFT.", "check_against_measurements": {"summary": "The works were compared with published values for 30 pairs. The 6 pairs of solid elements, whose values rest on estimated surface energies, were 0.27 J/m² off (root mean square), but the 24 of a metal on a carbide, nitride or boride, mostly measured as liquid drops and then raised by 28% (the median by which the solid metals' calculated surface energies exceed their liquids' measured surface tensions), were 1.3 J/m² too high on average, and their differences hardly beat predicting none (1.15 against 1.26 J/m²). The work functions of 41 faces, nearly all of elements, were 0.31 eV off, and 0.11 eV too low on average. Works between other compounds, and the distance, are unchecked. About a fifth of the library was added after this comparison: most of its magnets, ordered alloys and semimetals, every crystal of over 24 atoms, and those with Pr, Nd or a noble gas.", "properties": {"work of separation": {"bar": "missed, with an error in a change of 1.18 J/m², against a bar of 0.45 and 1.44 for predicting no change", "least_change_taken_as_resolved": "1.45 J/m²"}, "contact potential": {"bar": "missed, with an error in a change of 0.41 eV, against a bar of 0.30 and 0.82 for predicting no change", "least_change_taken_as_resolved": "0.45 eV"}}}, "known_limit": "Where our DFT code holds a lanthanide's 4f shell in the core, it uses pslibrary's PAW files with an added f projector. That projector was set by agreement with VASP, so a repeat in VASP isn't wholly independent.", "warnings": ["The 4f electrons of Ho are held in the core, as for a trivalent atom, by pslibrary's PAW files with an added f projector that was set by agreement with VASP.", "Nothing tests how far the two crystals would react in time, or whether this interface could be grown. Other faces, endings or oxygen contents can give very different values."], "caution": "Some of these results are doubtful; see the notes after them.", "substrate": {"formula": "HoAs", "space_group": "Fm-3m", "lattice_lengths_A": [5.763, 5.763, 5.763], "face": "(100)", "cells_in_the_ending": 1, "outer_planes_before_relaxing": "HoAs, HoAs at 2.9 Å", "on_the_relaxed_bare_face": "each element's outermost atom lies at a depth of 0.0 Å for As and 0.2 Å for Ho", "bare_work_function_eV": 4.04}, "film": {"formula": "Ti2C", "space_group": "Fd-3m", "lattice_lengths_A": [8.612, 8.612, 8.612], "face": "(100)", "cells_in_the_ending": 1, "outer_planes_before_relaxing": "Ti₄C₂, Ti₄C₂ at 2.2 Å", "on_the_relaxed_bare_face": "each element's outermost atom lies at a depth of 0.0 Å for C and 0.2 Å for Ti", "note": "The lattice lengths are the unstrained crystal's, and the bare levels the strained film's.", "bare_work_function_eV": 3.84}, "fit": "4 cells of Ti₂C(100) on 9 of HoAs(100), with [01-1] along [011], in 149.5 Å² and 216 atoms; the film is strained by +0.4% and +0.4% in the plane and −0.4% along its normal", "values": {"work_of_separation_J_per_m2": 1.81, "shortest_distance_across_A": 2.51, "contact_potential_eV": -0.21}, "standard_errors": {}, "definitions": {"work_of_separation_J_per_m2": "The energy to part the interface into two relaxed slabs, with the film still strained.", "shortest_distance_across_A": "The shortest distance between an atom of the substrate and one of the film.", "contact_potential_eV": "The film's work function less the substrate's, on the bare faces that join."}, "search": ["the learned potential PET-MAD, with D3's dispersion, relaxed 32 placings, and has a work of separation of 1.98 J/m² for this one", "HoAs ends, before relaxing and in one cell of its face, in HoAs, HoAs at 2.9 Å", "Ti₂C ends, before relaxing and in one cell of its face, in Ti₄C₂, Ti₄C₂ at 2.2 Å", "the potential has no spin, and was given Y in place of Ho"], "other_endings": [], "bonding": "shortest distance across 2.51 Å (C–Ho, the film's atom first); contacts within 1.17 times their covalent radii and 0.7 Å of both atoms' shortest: C–Ho 4.0 per nm² at 2.51–2.66 Å, Ti–As 10.7 per nm² at 2.56–2.89 Å, Ti–Ho 5.4 per nm² at 3.05–3.42 Å", "structure": {"cell_A": [[12.226, 0.0, 0.0], [0.0, 12.226, 0.0], [0.0, 0.0, 35.84]], "symbols": "Ho As Ho As Ho As Ho As Ho As Ho As Ho As Ho As Ho As Ho As Ho As Ho As Ho As Ho As Ho As Ho As Ho As Ho As Ho As Ho As Ho As Ho As Ho As Ho As Ho As Ho As Ho As Ho As Ho As Ho As Ho As Ho As Ho As Ho As Ho As Ho As Ti Ti C C Ti Ti Ti Ti C C Ti Ti Ti Ti C C Ti Ti Ti Ti C C Ti Ti Ti Ti C C Ti Ti Ti Ti C C Ti Ti Ti Ti C C Ti Ti Ti Ti C C Ti Ti Ti Ti C C Ti Ti Ti Ti C C Ti Ti Ti Ti C C Ti Ti Ti Ti C C Ti Ti Ti Ti C C Ti Ti Ti Ti C C Ti Ti Ti Ti C C Ti Ti Ti Ti C C Ti Ti Ti Ti C C Ti Ti Ti Ti C C Ti Ti Ti Ti C C Ti Ti Ti Ti C C Ti Ti Ti Ti C C Ti Ti Ti Ti C C Ti Ti Ti Ti C C Ti Ti Ti Ti C C Ti Ti", "substrate_atoms": 72, "positions_from_the_learned_potential_A": [[2.04, 2.04, 7.05], [12.22, 0.01, 6.91], [12.23, 0.0, 9.85], [2.04, 2.04, 9.88], [2.04, 2.03, 12.81], [0.01, 12.21, 12.84], [12.08, 0.15, 15.72], [2.05, 2.12, 15.85], [2.04, 6.12, 7.05], [12.22, 4.08, 6.91], [12.23, 4.08, 9.85], [2.04, 6.12, 9.88], [2.04, 6.13, 12.81], [0.02, 4.08, 12.71], [0.01, 4.08, 15.5], [2.05, 6.04, 15.85], [2.04, 10.19, 7.05], [12.22, 8.16, 6.91], [12.23, 8.15, 9.85], [2.04, 10.19, 9.88], [2.04, 10.19, 12.76], [0.01, 8.18, 12.84], [12.08, 8.0, 15.72], [2.09, 10.19, 16.7], [6.11, 2.04, 7.05], [4.07, 0.01, 6.91], [4.07, 0.0, 9.85], [6.11, 2.04, 9.88], [6.11, 2.03, 12.71], [4.07, 12.21, 12.86], [4.21, 0.11, 15.78], [6.14, 2.14, 15.5], [6.11, 6.12, 7.05], [4.07, 4.08, 6.91], [4.07, 4.08, 9.85], [6.11, 6.12, 9.88], [6.11, 6.13, 12.71], [4.06, 4.08, 12.72], [4.1, 4.08, 15.52], [6.14, 6.02, 15.5], [6.11, 10.19, 7.05], [4.07, 8.16, 6.91], [4.07, 8.15, 9.85], [6.11, 10.19, 9.88], [6.12, 10.19, 12.84], [4.07, 8.18, 12.87], [4.21, 8.04, 15.8], [6.22, 10.19, 16.0], [10.19, 2.04, 7.05], [8.15, 0.01, 6.91], [8.15, 0.0, 9.85], [10.19, 2.04, 9.88], [10.19, 2.04, 12.7], [8.15, 12.22, 12.75], [8.16, 0.15, 15.62], [10.16, 2.16, 15.48], [10.19, 6.12, 7.05], [8.15, 4.08, 6.91], [8.15, 4.08, 9.85], [10.19, 6.12, 9.88], [10.19, 6.12, 12.7], [8.15, 4.08, 12.66], [8.13, 4.08, 15.45], [10.15, 5.99, 15.48], [10.19, 10.19, 7.05], [8.15, 8.16, 6.91], [8.15, 8.15, 9.85], [10.19, 10.19, 9.88], [10.18, 10.19, 12.84], [8.15, 8.17, 12.75], [8.15, 8.0, 15.62], [10.12, 10.19, 16.03], [8.05, 4.07, 28.69], [11.33, 4.07, 28.69], [6.63, 5.59, 28.93], [6.63, 8.66, 28.93], [11.32, 7.13, 28.79], [8.06, 7.13, 28.79], [6.63, 8.59, 26.72], [6.63, 5.67, 26.72], [8.15, 7.13, 26.74], [11.23, 7.13, 26.74], [9.69, 5.69, 26.73], [9.69, 8.57, 26.73], [11.13, 7.13, 24.65], [8.24, 7.13, 24.65], [9.69, 8.66, 24.64], [9.69, 5.6, 24.64], [8.24, 4.07, 24.6], [11.14, 4.07, 24.6], [9.68, 5.52, 22.53], [9.67, 8.73, 22.56], [11.19, 10.18, 22.57], [8.17, 10.19, 22.53], [6.66, 8.72, 22.51], [6.66, 5.51, 22.39], [8.1, 10.19, 20.45], [11.28, 10.19, 20.52], [6.67, 5.61, 20.24], [6.67, 8.65, 20.43], [11.25, 7.13, 20.37], [8.12, 7.14, 20.24], [0.61, 8.7, 18.56], [6.58, 5.93, 18.11], [8.18, 7.36, 18.07], [11.33, 7.35, 18.19], [9.77, 5.96, 18.03], [9.77, 8.74, 18.36], [1.94, 4.07, 28.69], [5.21, 4.07, 28.69], [0.52, 5.59, 28.93], [0.52, 8.66, 28.93], [5.21, 7.13, 28.79], [1.94, 7.13, 28.79], [0.52, 8.59, 26.72], [0.52, 5.67, 26.72], [2.04, 7.13, 26.74], [5.11, 7.13, 26.74], [3.58, 5.69, 26.73], [3.58, 8.57, 26.73], [5.02, 7.13, 24.65], [2.13, 7.13, 24.65], [3.58, 8.66, 24.64], [3.58, 5.6, 24.64], [2.13, 4.07, 24.6], [5.02, 4.07, 24.6], [3.6, 5.5, 22.52], [3.59, 8.74, 22.54], [5.13, 10.18, 22.55], [2.04, 10.18, 22.61], [0.48, 8.73, 22.61], [0.49, 5.5, 22.49], [1.92, 10.19, 20.62], [5.23, 10.19, 20.5], [0.48, 5.6, 20.38], [0.48, 8.64, 20.57], [5.22, 7.13, 20.37], [1.93, 7.11, 20.56], [6.57, 8.72, 18.36], [0.58, 5.87, 18.32], [2.09, 7.28, 18.48], [4.99, 7.35, 18.22], [3.53, 5.89, 18.34], [3.52, 8.71, 18.74], [8.05, 10.18, 28.69], [11.33, 10.19, 28.69], [6.63, 11.71, 28.93], [6.63, 2.55, 28.93], [11.32, 1.01, 28.79], [8.06, 1.01, 28.79], [6.63, 2.48, 26.72], [6.63, 11.78, 26.72], [8.15, 1.01, 26.74], [11.23, 1.02, 26.74], [9.69, 11.8, 26.73], [9.69, 2.46, 26.73], [11.13, 1.02, 24.65], [8.24, 1.02, 24.65], [9.69, 2.55, 24.64], [9.69, 11.71, 24.64], [8.24, 10.19, 24.6], [11.14, 10.19, 24.6], [9.68, 11.64, 22.55], [9.68, 2.63, 22.53], [11.19, 4.07, 22.48], [8.17, 4.07, 22.44], [6.66, 2.64, 22.39], [6.66, 11.65, 22.51], [8.1, 4.07, 20.27], [11.28, 4.07, 20.34], [6.67, 11.72, 20.43], [6.67, 2.54, 20.24], [11.25, 1.01, 20.37], [8.12, 1.01, 20.24], [0.58, 2.28, 18.32], [6.57, 11.65, 18.36], [8.18, 0.79, 18.07], [11.33, 0.8, 18.19], [9.78, 11.64, 18.36], [9.77, 2.19, 18.03], [1.94, 10.18, 28.69], [5.21, 10.19, 28.69], [0.52, 11.71, 28.93], [0.52, 2.55, 28.93], [5.21, 1.01, 28.79], [1.94, 1.01, 28.79], [0.52, 2.48, 26.72], [0.52, 11.78, 26.72], [2.04, 1.01, 26.74], [5.11, 1.02, 26.74], [3.58, 11.8, 26.73], [3.58, 2.46, 26.73], [5.02, 1.02, 24.65], [2.13, 1.02, 24.65], [3.58, 2.55, 24.64], [3.58, 11.71, 24.64], [2.13, 10.19, 24.6], [5.02, 10.19, 24.6], [3.59, 11.63, 22.54], [3.6, 2.64, 22.52], [5.13, 4.07, 22.45], [2.05, 4.07, 22.49], [0.5, 2.65, 22.48], [0.48, 11.64, 22.61], [1.94, 4.07, 20.39], [5.21, 4.07, 20.3], [0.48, 11.73, 20.57], [0.49, 2.55, 20.38], [5.22, 1.02, 20.37], [1.93, 1.03, 20.56], [6.58, 2.22, 18.11], [0.61, 11.67, 18.56], [2.09, 0.86, 18.48], [4.99, 0.79, 18.22], [3.52, 11.65, 18.73], [3.53, 2.26, 18.34]], "relaxed_positions_A": [[2.04, 2.04, 7.05], [12.22, 0.01, 6.91], [12.23, 0.0, 9.85], [2.04, 2.04, 9.88], [2.04, 2.02, 12.75], [0.01, 12.21, 12.82], [12.04, 0.17, 15.69], [2.05, 2.09, 15.8], [2.04, 6.12, 7.05], [12.22, 4.08, 6.91], [12.23, 4.08, 9.85], [2.04, 6.12, 9.88], [2.04, 6.13, 12.75], [0.02, 4.08, 12.69], [0.02, 4.08, 15.45], [2.05, 6.06, 15.8], [2.04, 10.19, 7.05], [12.22, 8.16, 6.91], [12.23, 8.15, 9.85], [2.04, 10.19, 9.88], [2.04, 10.19, 12.71], [0.01, 8.18, 12.82], [12.04, 7.99, 15.69], [2.09, 10.19, 16.61], [6.11, 2.04, 7.05], [4.07, 0.01, 6.91], [4.07, 0.0, 9.85], [6.11, 2.04, 9.88], [6.11, 2.02, 12.69], [4.06, 12.2, 12.82], [4.24, 0.1, 15.7], [6.12, 2.16, 15.48], [6.11, 6.12, 7.05], [4.07, 4.08, 6.91], [4.07, 4.08, 9.85], [6.11, 6.12, 9.88], [6.11, 6.13, 12.69], [4.06, 4.08, 12.68], [4.07, 4.08, 15.43], [6.12, 6.0, 15.48], [6.11, 10.19, 7.05], [4.07, 8.16, 6.91], [4.07, 8.15, 9.85], [6.11, 10.19, 9.88], [6.13, 10.19, 12.81], [4.06, 8.18, 12.82], [4.24, 8.05, 15.7], [6.22, 10.19, 15.94], [10.19, 2.04, 7.05], [8.15, 0.01, 6.91], [8.15, 0.0, 9.85], [10.19, 2.04, 9.88], [10.18, 2.03, 12.68], [8.15, 12.22, 12.73], [8.14, 0.18, 15.6], [10.14, 2.18, 15.46], [10.19, 6.12, 7.05], [8.15, 4.08, 6.91], [8.15, 4.08, 9.85], [10.19, 6.12, 9.88], [10.18, 6.13, 12.68], [8.15, 4.08, 12.63], [8.11, 4.08, 15.36], [10.14, 5.98, 15.46], [10.19, 10.19, 7.05], [8.15, 8.16, 6.91], [8.15, 8.15, 9.85], [10.19, 10.19, 9.88], [10.17, 10.19, 12.81], [8.15, 8.17, 12.73], [8.14, 7.98, 15.6], [10.1, 10.19, 15.97], [8.04, 4.08, 28.74], [11.32, 4.08, 28.75], [6.63, 5.6, 28.98], [6.62, 8.67, 28.98], [11.31, 7.13, 28.84], [8.05, 7.13, 28.84], [6.62, 8.6, 26.78], [6.62, 5.67, 26.77], [8.14, 7.13, 26.79], [11.22, 7.13, 26.79], [9.68, 5.69, 26.79], [9.68, 8.58, 26.78], [11.13, 7.13, 24.7], [8.24, 7.13, 24.7], [9.68, 8.66, 24.69], [9.68, 5.6, 24.69], [8.23, 4.08, 24.65], [11.13, 4.08, 24.65], [9.67, 5.52, 22.58], [9.67, 8.74, 22.6], [11.18, 10.19, 22.6], [8.16, 10.19, 22.56], [6.65, 8.73, 22.52], [6.65, 5.52, 22.39], [8.1, 10.19, 20.47], [11.29, 10.19, 20.53], [6.66, 5.61, 20.23], [6.66, 8.64, 20.44], [11.26, 7.14, 20.34], [8.11, 7.14, 20.21], [0.62, 8.72, 18.54], [6.58, 5.92, 18.08], [8.18, 7.37, 18.03], [11.34, 7.35, 18.13], [9.77, 5.97, 17.99], [9.78, 8.76, 18.32], [1.93, 4.08, 28.74], [5.21, 4.08, 28.75], [0.51, 5.6, 28.98], [0.51, 8.67, 28.98], [5.2, 7.13, 28.84], [1.94, 7.13, 28.84], [0.51, 8.6, 26.78], [0.51, 5.67, 26.77], [2.03, 7.13, 26.79], [5.11, 7.13, 26.79], [3.57, 5.69, 26.79], [3.57, 8.58, 26.78], [5.01, 7.13, 24.7], [2.12, 7.13, 24.7], [3.57, 8.66, 24.69], [3.57, 5.6, 24.69], [2.12, 4.08, 24.65], [5.02, 4.08, 24.65], [3.58, 5.5, 22.58], [3.59, 8.75, 22.6], [5.13, 10.19, 22.58], [2.03, 10.19, 22.64], [0.48, 8.74, 22.62], [0.48, 5.51, 22.5], [1.93, 10.19, 20.63], [5.22, 10.19, 20.52], [0.48, 5.61, 20.39], [0.49, 8.64, 20.58], [5.21, 7.13, 20.33], [1.93, 7.12, 20.55], [6.56, 8.74, 18.34], [0.6, 5.86, 18.3], [2.09, 7.29, 18.49], [4.97, 7.36, 18.16], [3.51, 5.89, 18.27], [3.51, 8.73, 18.65], [8.04, 10.19, 28.74], [11.32, 10.19, 28.75], [6.63, 11.71, 28.98], [6.62, 2.55, 28.98], [11.31, 1.02, 28.84], [8.05, 1.02, 28.84], [6.62, 2.48, 26.78], [6.62, 11.79, 26.77], [8.14, 1.02, 26.79], [11.22, 1.02, 26.79], [9.68, 11.8, 26.79], [9.68, 2.46, 26.78], [11.13, 1.02, 24.7], [8.24, 1.02, 24.7], [9.68, 2.55, 24.69], [9.68, 11.71, 24.69], [8.23, 10.19, 24.65], [11.13, 10.19, 24.65], [9.67, 11.64, 22.6], [9.67, 2.64, 22.58], [11.18, 4.08, 22.52], [8.15, 4.08, 22.47], [6.65, 2.64, 22.39], [6.65, 11.65, 22.52], [8.08, 4.08, 20.29], [11.28, 4.08, 20.38], [6.66, 11.74, 20.44], [6.66, 2.54, 20.23], [11.26, 1.01, 20.34], [8.11, 1.01, 20.21], [0.6, 2.29, 18.3], [6.56, 11.64, 18.34], [8.18, 0.78, 18.03], [11.34, 0.8, 18.13], [9.78, 11.62, 18.32], [9.77, 2.19, 17.99], [1.93, 10.19, 28.74], [5.21, 10.19, 28.75], [0.51, 11.71, 28.98], [0.51, 2.55, 28.98], [5.2, 1.02, 28.84], [1.94, 1.02, 28.84], [0.51, 2.48, 26.78], [0.51, 11.79, 26.77], [2.03, 1.02, 26.79], [5.11, 1.02, 26.79], [3.57, 11.8, 26.79], [3.57, 2.46, 26.78], [5.01, 1.02, 24.7], [2.12, 1.02, 24.7], [3.57, 2.55, 24.69], [3.57, 11.71, 24.69], [2.12, 10.19, 24.65], [5.02, 10.19, 24.65], [3.59, 11.63, 22.6], [3.58, 2.65, 22.58], [5.12, 4.08, 22.48], [2.03, 4.08, 22.54], [0.48, 2.65, 22.5], [0.48, 11.64, 22.62], [1.94, 4.08, 20.44], [5.2, 4.08, 20.32], [0.49, 11.74, 20.58], [0.48, 2.54, 20.39], [5.21, 1.02, 20.33], [1.93, 1.03, 20.55], [6.58, 2.24, 18.08], [0.62, 11.66, 18.54], [2.1, 0.86, 18.49], [4.97, 0.8, 18.16], [3.51, 11.65, 18.65], [3.51, 2.27, 18.27]], "largest_force_eV_per_A": 0.059}, "notes_on_the_results": {"warnings": ["HoAs has few states at its Fermi level, which its faces, strain or doping can therefore move, and it's calculated without spin–orbit coupling."]}, "run_times": ["structure search with the learned potential PET-MAD and D3 (216 atoms): 185 s on 16 vCPUs (Intel Xeon).", "r²SCAN+rVV10 relaxation of a slab in our DFT code, 3 runs (72 to 216 atoms): 54 to 595 s each on 16 vCPUs (AMD EPYC).", "r²SCAN+rVV10 single point of a slab in our DFT code (216 atoms): 705 s on 60 vCPUs (AMD EPYC).", "r²SCAN+rVV10 single point of a slab in our DFT code, 2 runs (72 to 144 atoms): 48 to 320 s each on 16 vCPUs (AMD EPYC)."]}